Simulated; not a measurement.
{"formula": "ZrTiSnC", "space_group": "P6_3mc", "property": "orbital make-up of the electronic states", "method": {"name": "r²SCAN, with Löwdin's projections of the states", "program": "our DFT code", "known_error": "In our tests on 61 crystals, our DFT code and VASP agreed within 0.05 eV on a centre and 1 point on a share nine times in ten, but another choice of orbitals often changes a share by 10 to 60% of itself, and typically moves a centre by 0.1 eV, or by 0.3 for an early metal's d and 0.7 for a metal's p."}, "notes": ["Our DFT code projects the states on free atoms' orbitals, made orthogonal by Löwdin's method, and our own script averages over energy, so counts and shares are approximate.", "A shell's centre is the mean energy of the middle 80% of its filled states, over all its element's atoms, and its marks are the means around their 10% and 90% points. Its count includes its share of the bonds, so a formally empty shell has one too.", "Energies are from the Fermi level, and states are counted down to −17 eV. A shell may have gaps between its marks, so its centre is a mean and needn't be a level. Weight in a distant band can pull a mark far out, and the centre too.", "Densities of states are of both spins, and are converged to about 5%, except beside narrow peaks and in dips. Those at the Fermi level are averaged over about 0.1 eV, so beside a steep edge they take in its tail.", "The rest of the states lies in shells that aren't named, such as most elements' outer s, or in no orbital, as between the atoms. Most metals' empty p shells aren't projected on, so their neighbours' counts and shares take in part of that weight.", "These states are calculated without spin–orbit coupling, which would split Sn 5p."], "structure": {"cell": {"a": 3.27, "c": 14.239}, "sites": [["Zr", "2b", "1/3", "2/3", 0], ["Ti", "2b", "1/3", "2/3", 0.3339], ["Sn", "2b", "1/3", "2/3", 0.6733], ["C", "2a", 0, 0, 0.4083]], "relaxed_in": "r²SCAN", "starting_structure": "a calculated one from the Open Quantum Materials Database"}, "values": {"filled_shells": {"Zr 4d": {"electrons_per_atom": 3.0, "centre_eV": -2.89, "lower_mark_eV": null, "upper_mark_eV": -0.7}, "Ti 3d": {"electrons_per_atom": 2.8, "centre_eV": -2.52, "lower_mark_eV": -6.4, "upper_mark_eV": -0.5}, "Sn 5s": {"electrons_per_atom": 1.5, "centre_eV": -7.7, "lower_mark_eV": -10.2, "upper_mark_eV": -3.5}, "Sn 5p": {"electrons_per_atom": 2.8, "centre_eV": -3.27, "lower_mark_eV": null, "upper_mark_eV": -1.4}, "C 2p": {"electrons_per_atom": 3.3, "centre_eV": -3.59, "lower_mark_eV": -4.9, "upper_mark_eV": -2.6}}, "states_at_the_fermi_level_per_eV_per_atom": 0.43, "mean_states_per_eV_per_atom_in_ranges_from_the_fermi_level": {"−1.5 to 0 eV": 0.33, "−0.3 to 0 eV": 0.35, "0 to 0.3 eV": 0.47, "0 to 1.5 eV": 0.65}, "shares_at_the_fermi_level_percent": {"Ti 3d": 44, "Zr 4d": 34, "Sn 5p": 13, "C 2p": 3, "Sn 5s": 1, "the rest": 5}, "states_at_the_fermi_level_per_eV_per_atom_of_its_element": {"Zr 4d": 0.57, "Ti 3d": 0.75, "Sn 5s": 0.02, "Sn 5p": 0.22, "C 2p": 0.057}}, "ground_state": {"method": "r²SCAN", "program": "our DFT code", "energy_above_hull_meV_per_atom": 31, "magnetic_order": "none"}, "notes_on_the_results": {"notes": ["Part of Zr 4d lies far down, among the s bands, which pull its lower mark down to −7.8 eV, so that isn't given as a value.", "Part of Sn 5p lies far down, among the s bands, which pull its lower mark down to −7.6 eV, so that isn't given as a value.", "Within 1.5 eV of the Fermi level the density of states, per eV and atom and averaged over about 0.1 eV, is highest (0.88) at +1.20 eV. Within 1.5 eV of the Fermi level it is lowest (0.27) at −0.80 eV."]}, "run_times": {"this_property": ["Our DFT code, r²SCAN single point with density of states (8 atoms, 507 k-points, 2,645-point k-mesh for the density of states): 56 s on 4 vCPUs (AMD EPYC)."]}}